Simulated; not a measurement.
{"formula": "SrCdB2O5", "space_group": "C2/c", "property": "Bader charges", "method": {"name": "r²SCAN, with Bader's analysis of the density", "program": "our DFT code", "known_error": "In our tests on over 100 crystals, our DFT code's and VASP's mean charges of an element differed by 0.01 e in the median, and by about 0.3 e at most, in perchlorates, where our DFT code's match a calculation with all the electrons."}, "notes": ["Sites are numbered by element in the order of the structure's list, and are given only where an element's atoms differ by 0.05 e or more.", "A Bader charge is not an oxidation state: in a salt it's usually smaller, and in an alloy it also counts how the atoms share the space.", "Our own script averages the atoms' charges, and gives any maximum of the density on a bond between two like atoms of a non-metal or metalloid to those atoms.", "The remaining notes are on the crystal's structure and ground state.", "The gap in r²SCAN is typically 20 to 30% too narrow, by our tests."], "structure": {"cell": {"a": 7.64, "b": 10.175, "c": 11.148, "beta": 99.21}, "sites": [["Sr", "4e", 0, 0.1311, 0.25], ["Sr", "4e", 0, 0.684, 0.25], ["Cd", "8f", 0.1635, 0.4017, 0.4429], ["B", "8f", 0.0928, 0.1361, 0.004], ["B", "8f", 0.228, 0.4035, 0.1688], ["O", "8f", 0.0612, 0.195, 0.4763], ["O", "8f", 0.1122, 0.1155, 0.8809], ["O", "8f", 0.1207, 0.4941, 0.6269], ["O", "8f", 0.2078, 0.3216, 0.2606], ["O", "8f", 0.2185, 0.0961, 0.0963]], "relaxed_in": "r²SCAN", "starting_structure": "a measured one from the Crystallography Open Database"}, "values": {"mean_charges_e": {"Sr": 1.67, "Cd": 1.38, "B": 2.4, "O": -1.57}, "charges_of_unlike_sites_e": {"O1": -1.54, "O2": -1.66, "O3": -1.54, "O4": -1.56, "O5": -1.56}, "mean_basin_volumes_Å3": {"Sr": 16.3, "Cd": 14.3, "B": 1.6, "O": 14.6}}, "ground_state": {"method": "r²SCAN", "program": "our DFT code", "energy_above_hull_meV_per_atom": 0, "magnetic_order": "none"}, "run_times": {"this_property": ["Our DFT code, r²SCAN single point with Bader charges (36 atoms, 96 k-points): 30 s on 16 vCPUs (AMD EPYC)."]}}